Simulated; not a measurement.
{"reaction": "SiF3(OtBu) → SiF3 + OtBu", "what": "Loss of OtBu from (tert-butoxy)trifluorosilane as a radical, in the gas", "ligands": {"OtBu": "tert-butoxo"}, "about": "Each species is calculated as one uncharged molecule in vacuum, in its lowest form found, whatever its form in a real solid, liquid or vapour. Molecules are chosen to fill series, and some have never been made.", "series": ["Loss of X from SiF3X as a radical, in the gas", "Loss of OtBu from Si(OtBu)Z3 as a radical, in the gas"], "method": {"program": "The DFT code, in Gaussian basis sets, with all electrons and scalar relativity (X2C).", "structures": "Shapes, conformers and spins were searched with the learned potential OrbMol-v2. The lowest few of each spin were then relaxed in PBE0-D3(BJ), which also gave the harmonic vibrations. That used x2c-TZVPPall on C and H, and the energies' basis on other atoms.", "energies": "Single points on those structures, each with a search for lower electronic states, in x2c-TZVPPall (quadruple zeta from K on) with added diffuse functions, and with no counterpoise correction. Open shells are unrestricted, and so is a singlet where that lowers it. Each species has the spin that is lowest in ωB97M-V, which is the main method. ωB97M(2) is a double hybrid.", "CCSD(T)": "On restricted Hartree–Fock orbitals, in x2c-TZVPPall, plus MP2's change on going to x2c-QZVPPall with added diffuse functions. Hf to Hg instead have cc-pwCVTZ-PP and cc-pwCVQZ-PP, with core potentials. The valence is correlated, with any shells just under it, and the rest is frozen. It isn't extrapolated to a complete basis.", "thermal_terms": "An ideal gas at 1 bar, of rigid rotors with PBE0-D3(BJ)'s unscaled harmonic vibrations. The entropy of modes under about 100 cm⁻¹ is damped by Grimme's formula. Only one conformer counts, so entropies and free energies of floppy molecules are rough. All the methods share these terms, and the spin–orbit shift.", "charges_and_bond_orders": "Intrinsic charges and spin populations come from the DFT code's own form of intrinsic atomic orbitals, and bond orders are Wiberg–Mayer indices in similar orbitals.", "spin_orbit_coupling": "Only degenerate radicals' first-order lowering is counted, from their PBE0 orbitals, or for a free atom from the DFT code's built-in PBE atom."}, "check_against_measurements": "This reaction counts as unchecked, as the check had too few cases like it. On 36 measured main-group bond enthalpies (nearly all to H, halogens or alkyls, and none of them to Ga or In), ωB97M-V is off by a mean of 10 kJ/mol (3.1%), and passes the marks that were set beforehand.", "check_of_the_search": "Of 139 random reactions that were searched again, with 2.5 times the effort and other random starts, 0 of 263 species and 2 of 32 saddles came out over 4 kJ/mol lower. The largest fall in a barrier was 41 kJ/mol (13%). The reaction enthalpies moved by a mean of 0.1 kJ/mol (0.04%). That leaves out 1 whose repeat hadn't ended.", "products_less_reactants": {"enthalpy_at_298_K_kJ_per_mol": {"ωB97M-V": 536.8, "PBE0-D3(BJ)": 506.3, "r²SCAN-D4": 502.3, "ωB97M(2)": 534.3, "CCSD(T)": 542.1}, "agreement": "The 5 values agree on its sign. They span 40 kJ/mol, or 7% of ωB97M-V's.", "its_parts_kJ_per_mol": {"ωB97M-V electronic energy": 550.0, "spin–orbit shift": -0.8, "PBE0-D3(BJ) zero-point energy": -14.8, "heating to 298 K": 2.4}, "PBE0-D3(BJ)_entropy_at_298_K_J_per_mol_K": 181, "ωB97M-V_Gibbs_energy_at_1_bar_kJ_per_mol": {"298 K": 483, "500 K": 444, "700 K": 405}, "D3(BJ)_dispersion's_part_of_PBE0's_value_kJ_per_mol": 11.6}, "the_broken_bond_in_PBE0-D3(BJ)": {"ligand": "OtBu", "distances_Å": {"Si–O": 1.59}, "bond_order": 0.86, "relaxed_force_constant_N_per_m": 575, "ligand's_intrinsic_charge_e": -0.4, "ligand's_Bader_charge_e": -0.78, "electronic_energy_to_part_the_unrelaxed_fragments_kJ_per_mol": 527, "their_relaxation_afterwards_kJ_per_mol": {"the rest": -1, "the ligand": -8}}, "ceilings_on_the_rate": {"method": "A rough ceiling, as no path was searched: the equilibrium constant, times the rate at which the two products would rejoin if every collision of hard spheres 5 Å across did so, and at most kT/h. A barrier to rejoining, a change of spin or the need to line up makes the real rate lower, perhaps by powers of ten. It's the forward rate alone, in the high-pressure limit, so a small molecule at a reactor's pressure can be far slower, and a surface far faster. The rates aren't checked against measurements, and an error of 10 kJ/mol changes one 8-fold at 300 °C. The methods share their entropies, whose error can be tenfold too, and isn't in the spread.", "200 °C": {"log10_of_the_rate_per_s": {"ωB97M-V": -39.8, "PBE0-D3(BJ)": -36.4, "r²SCAN-D4": -36.0, "ωB97M(2)": -39.5, "CCSD(T)": -40.4}, "spread_across_methods_in_powers_of_ten": 4.4, "in_ωB97M-V": {"set_by": "the products' parting", "ΔH_kJ_per_mol": 536, "log10_of_the_prefactor_of_exp(−ΔH/RT)_per_s": 19.3}}, "300 °C": {"log10_of_the_rate_per_s": {"ωB97M-V": -29.4, "PBE0-D3(BJ)": -26.7, "r²SCAN-D4": -26.3, "ωB97M(2)": -29.2, "CCSD(T)": -29.9}, "spread_across_methods_in_powers_of_ten": 3.6, "in_ωB97M-V": {"set_by": "the products' parting", "ΔH_kJ_per_mol": 535, "log10_of_the_prefactor_of_exp(−ΔH/RT)_per_s": 19.3}}, "400 °C": {"log10_of_the_rate_per_s": {"ωB97M-V": -22.2, "PBE0-D3(BJ)": -19.8, "r²SCAN-D4": -19.5, "ωB97M(2)": -22.0, "CCSD(T)": -22.6}, "spread_across_methods_in_powers_of_ten": 3.1, "in_ωB97M-V": {"set_by": "the products' parting", "ΔH_kJ_per_mol": 534, "log10_of_the_prefactor_of_exp(−ΔH/RT)_per_s": 19.3}}}, "species": [{"species": "SiF3(OtBu)", "name": "(tert-butoxy)trifluorosilane", "formula": "C4H9F3OSi", "spin": "singlet", "starts_relaxed": {"by the learned potential": 24, "by DFT, until clearly higher": 2}, "in_PBE0-D3(BJ)": {"bonds_to_the_centre": [{"ligand": "F", "count": 3, "distances_Å": {"Si–F": 1.577}, "bond_order": 0.67, "relaxed_force_constant_N_per_m": 572, "ligand's_intrinsic_charge_e": -0.55}, {"ligand": "OtBu", "count": 1, "distances_Å": {"Si–O": 1.59}, "bond_order": 0.86, "relaxed_force_constant_N_per_m": 575, "ligand's_intrinsic_charge_e": -0.4}], "angles_degrees": {"F–Si–F": [106, 107, 108], "F–Si–O": [108, 113]}, "centre's_charge_e": {"intrinsic": 2.05, "Bader": 3.33}, "dipole_moment_D": 3.11, "highest_filled_level_eV": -9.03, "orbital_gap_eV": 8.68, "zero_point_energy_kJ_per_mol": 358.1, "entropy_at_298_K_J_per_mol_K": 425, "strongest_harmonic_infrared_bands_[cm⁻¹,km/mol]": [[897, 57], [971, 181], [994, 196], [1140, 455], [1217, 107]], "atoms_Å": "Si 0.000 0.000 0.000; F 0.299 0.004 -1.548; F -1.378 -0.740 0.185; F -0.198 1.486 0.462; C 2.432 -2.214 2.084; C 1.933 -1.857 0.698; C 3.088 -1.561 -0.242; C 1.039 -2.953 0.142; O 1.173 -0.640 0.861; H 1.592 -2.396 2.756; H 3.047 -3.114 2.045; H 3.031 -1.399 2.491; H 2.722 -1.278 -1.230; H 3.722 -2.443 -0.351; H 3.695 -0.745 0.152; H 0.183 -3.123 0.796; H 0.675 -2.699 -0.856; H 1.599 -3.886 0.060"}}, {"species": "SiF3", "name": "silicon trifluoride", "formula": "F3Si", "spin": "doublet", "⟨S²⟩_in_ωB97M-V": 0.751, "starts_relaxed": {"by the learned potential": 16, "by DFT, until clearly higher": 3}, "in_PBE0-D3(BJ)": {"bonds_to_the_centre": [{"ligand": "F", "count": 3, "distances_Å": {"Si–F": 1.581}, "bond_order": 0.73, "relaxed_force_constant_N_per_m": 555, "ligand's_intrinsic_charge_e": -0.54}], "angles_degrees": {"F–Si–F": [108]}, "centre's_charge_e": {"intrinsic": 1.63, "Bader": 2.55}, "centre's_intrinsic_spin_population": 0.83, "dipole_moment_D": 1.11, "highest_filled_level_eV": -7.92, "orbital_gap_eV": 4.48, "zero_point_energy_kJ_per_mol": 22.1, "entropy_at_298_K_J_per_mol_K": 283, "strongest_harmonic_infrared_bands_[cm⁻¹,km/mol]": [[282, 20], [399, 58], [826, 75], [954, 371]], "atoms_Å": "Si 0.000 0.000 0.000; F -1.015 0.765 0.940; F -0.079 0.652 -1.438; F 1.459 0.234 0.562"}}, {"species": "OtBu", "name": "tert-butoxyl radical", "formula": "C4H9O", "smiles": "CC(C)(C)[O]", "spin": "doublet", "⟨S²⟩_in_ωB97M-V": 0.754}], "run_times": ["search over shapes, conformers and spins, with the learned potential OrbMol-v2, 3 runs (4 to 18 atoms): 17 to 48 s each on 4 vCPUs (AMD EPYC, Intel Xeon).", "PBE0-D3(BJ) relaxations and vibrations, in the DFT code (18 atoms): 124 s on 8 vCPUs (AMD EPYC).", "single points in four functionals, with PBE0's charges and bond orders, in the DFT code (18 atoms): 85 s on 8 vCPUs (AMD EPYC).", "PBE0-D3(BJ) relaxations and vibrations, in the DFT code, 2 runs (4 to 14 atoms): 34 to 50 s each on 4 vCPUs (AMD EPYC).", "single points in four functionals, with PBE0's charges and bond orders, in the DFT code, 2 runs (4 to 14 atoms): 13 to 85 s each on 4 vCPUs (AMD EPYC).", "CCSD(T) in a triple-zeta basis, and MP2 in a quadruple-zeta one, in the DFT code, 2 runs (14 to 18 atoms): 158 to 459 s each on 16 vCPUs (AMD EPYC).", "CCSD(T) in a triple-zeta basis, and MP2 in a quadruple-zeta one, in the DFT code (4 atoms): 16 s on 4 vCPUs (AMD EPYC).", "PBE0-D3(BJ) single points of the two unrelaxed fragments, in the DFT code (14 atoms): 9 s on 4 vCPUs (AMD EPYC)."]}